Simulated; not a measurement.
{"formula": "K3B6O10Br", "space_group": "R3m", "property": "point defect", "of": {"defect": "Br vacancy"}, "method": {"name": "r²SCAN supercell at one k-point, searched from several starting structures in PBEsol, corrected for its size, and set against HSE06's band edges", "program": "VASP 6.6.1, with our DFT code for the band edges and the permittivity, and pydefect 0.10.1 for the correction", "known_error": "Seven anion vacancies' levels were 0.6 eV from measured ones on average; formation energies were 0.5 eV off for Schottky and Frenkel pairs, nearly all in halides, and a like calculation of neutral oxygen vacancies was 0.8 eV off."}, "notes": ["Charges from +1 to −1 were calculated, in a supercell of 80 atoms whose images lie 10.1 Å apart. There, at one mean-value k-point, away from Γ, VASP relaxed six defect structures with PBEsol, and then, with r²SCAN, the best at each charge that the defect held. A relaxation stops, often at its first step in the second functional, once it is predicted to gain under 4 meV more in the first or 8 meV in the second, and that gain is counted. One that runs out of steps may have up to 50 meV left. The size correction (after Kumagai and Oba) uses a static permittivity of 4.9 to 5.1 by axis.", "The remaining notes are on the crystal's structure and ground state.", "The gap in r²SCAN is typically 20 to 30% too narrow, by our tests."], "caution": "Some of these results are doubtful; see the notes after them.", "values": {"host_band_gap_eV": 6.65, "stable_charges": [1, 0, -1], "transition_levels": [{"charges": "+1/0", "above_valence_band_eV": 4.62, "below_conduction_band_eV": 2.04}, {"charges": "0/-1", "above_valence_band_eV": 6.29, "below_conduction_band_eV": 0.37}], "formation_energy_with_fermi_level_at_valence_band_top_eV": {"+1": -3.06, "0": 1.56, "-1": 7.84}, "formation_energy_with_fermi_level_in_mid_gap_eV": 0.27, "growth_for_these_energies": {"favours_the_defect": "most", "chemical_potentials_from_elements_at_0_K_eV": {"Br": -2.88}, "in_equilibrium_with": ["solid KBr from the Materials Project", "solid K₂B₄O₇ from the Materials Project", "solid B₆O from the Materials Project"]}, "opposite_growth": {"chemical_potentials_from_elements_at_0_K_eV": {"Br": -1.08}, "in_equilibrium_with": ["Br₂ gas at 1000 K and 1 bar"], "adds_to_formation_energy_eV": 1.8}, "unpaired_electrons": {"+1": 0, "0": 1, "-1": 0}, "capture_of_a_carrier": {"charge_before": 0, "captures": "hole", "zero_phonon_line_eV": 4.61, "relaxation_energy_eV": 0.64, "mean_phonon_energy_meV": 52, "huang_rhys_factor": 12.3, "classical_barrier_to_nonradiative_capture_eV": 6.13, "emission_peak_if_radiative_eV": 3.97, "emission_width_at_300_K_eV": 0.49}}, "structure": {"cell": {"a": 10.114, "c": 8.859}, "sites": [["K", "9b", 0.1527, 0.8473, 0], ["B", "9b", 0.1501, 0.8499, 0.5538], ["B", "9b", 0.2461, 0.7539, 0.3359], ["O", "3a", 0, 0, 0.6624], ["O", "9b", 0.2222, 0.7778, 0.4928], ["O", "18c", 0.1002, 0.4328, 0.2572], ["Br", "3a", 0, 0, 0.2205]], "relaxed_in": "r²SCAN", "starting_structure": "a measured one from the Crystallography Open Database"}, "ground_state": {"method": "r²SCAN", "program": "our DFT code", "energy_above_hull_meV_per_atom": 0, "magnetic_order": "none"}, "notes_on_the_results": {"notes": ["Aligned by the mean electrostatic potential, HSE06's valence-band top lies 0.49 eV below r²SCAN's, and its conduction-band bottom 0.23 eV above r²SCAN's, whose gap is 5.93 eV with the supercell's settings. Unless it is said below, a deep level stays put while those edges move, so its depth changes by that edge's shift.", "At a charge of +1, its 6 nearest K (at first 3.32 Å away) move about 0.2 Å outwards, its 10 nearest O (at first 3.91 to 4.00 Å away) move by under 0.05 Å on average, and its 3 nearest B (at first 3.95 Å away) move by under 0.05 Å on average. At a charge of 0, with one unpaired electron and 80% of the atoms' spin on six K, its 6 nearest K (at first 3.32 Å away) move by under 0.05 Å on average, its 10 nearest O (at first 3.91 to 4.00 Å away) move by under 0.05 Å on average, and its 3 nearest B (at first 3.95 Å away) move by under 0.05 Å on average. At a charge of −1, its 6 nearest K (at first 3.32 Å away) move about 0.1 Å inwards, its 10 nearest O (at first 3.91 to 4.00 Å away) move by under 0.05 Å on average, and its 3 nearest B (at first 3.95 Å away) move by under 0.05 Å on average.", "At a charge of 0 the defect can capture a hole from the valence-band top, which frees 4.61 eV. The atoms then move, by 4.0 amu^½ Å in mass-weighted distance, and give 0.64 eV to phonons, so the emission peaks at 3.97 eV. Of that relaxation, 0.36 eV is the correction for the cell's size, mostly for the ions' polarisation beyond it. The motion and its forces are only those within the cell. By the forces that set off that motion, the phonons' mean energy is 52 meV, and so the Huang–Rhys factor is 12. That makes the band 0.43 eV wide at half its height in the cold, and 0.49 eV at 300 K. The two states' parabolas cross 6.1 eV up, which is the classical barrier to capture without light. Any error in HSE06's gap passes into these energies. Stiff modes rule the phonons' mean energy, so the Huang–Rhys factor is a lower bound. The hole is taken from its band's edge, though by this method it first traps itself in this crystal, by 0.72 eV, which would lower the zero-phonon line by as much. In our tests in GaN, this method's emission peaks were 0.15 to 0.9 eV too low.", "Br₂ and O₂ are taken as no richer than at 1000 K and 1 bar, and all else is at 0 K. With the Fermi level less than 3.06 eV above the valence-band top its energy is below zero, so it would form until it had pushed the Fermi level back.", "By this method, the last electron at a charge of −1 is bound hardly more deeply, if at all, than one that traps itself in the perfect crystal, which gains 0.92 eV with its self-interaction avoided. So it may belong or pass to the host, and that charge may not be stable. HSE06 often makes so wide a gap too narrow, by a few tenths of an eV or, in the widest, by over 2 eV, so levels may lie further from one edge or both than is given, and one just inside the true gap may be missed. The edges' error also passes into the formation energies of charged states, and of those with a shallow or localised carrier."]}, "run_times": {"this_property": ["Our DFT code, r²SCAN single point (20 atoms, 54 k-points): 11 s on 4 vCPUs (AMD EPYC).", "Our DFT code, HSE06 single point (20 atoms, 3×3×3 k-mesh): 18 s on 16 vCPUs (Intel Xeon).", "Our DFT code, r²SCAN single point with band energies (20 atoms, 100 k-points, bands at 4 k-points): 15 s on 4 vCPUs (Intel Xeon).", "Our DFT code, r²SCAN DFPT Γ-point phonons, permittivity and Born charges with their ground state (20 atoms, 54 k-points, further k-points of its own for the field's response): 35 s on 16 vCPUs (AMD EPYC).", "pydefect, finite-size charge corrections, 7 runs: 2 to 4 s each on 4 vCPUs (AMD EPYC), summing to 18 s.", "Its runs, timed or not, include those on the perfect crystal, and any on an element, but not those behind its hull of competing phases."]}}